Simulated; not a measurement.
{"formula": "BaRuIrSi2", "space_group": "I-4m2", "property": "optical response and colour of a metal", "method": {"name": "r²SCAN", "program": "dft", "known_error": "In our tests on 21 metals, its reflectance near 633 nm missed the measured one by 4 percentage points in the median, but by 19 to 28 in copper, TiN and AuAl₂, and in an earlier test by 38 in VN."}, "notes": ["The spectrum is that of independent particles, without local fields or spin–orbit coupling. The free electrons' damping isn't calculated, but taken as 0.1 eV. The transitions between bands are smeared by 0.1 eV, and their lifetimes, which would smooth peaks and dips, are left out.", "A reflectance is a flat surface's at normal incidence, and the colour is that of its mirror reflection in daylight. They and ε are means over polarisations. The film is free-standing and has that mean ε, and the sunlight is AM1.5G. The sphere is far smaller than the wavelength, and a value for a range is a mean over photon energy.", "The lowest plasmon is taken as the first energy at which ε₁ rises through zero with an ε₂ under 2, or under 5 if that zero is sharp. The strongest peak of energy loss can lie far higher. Over 8 eV ε₁ often grazes zero, so the plasmon can be many eV wide, and another zero could have counted. Its energy hasn't been tested against measurement."], "structure": {"cell": {"a": 4.206, "c": 11.516}, "sites": [["Ba", "2a", 0, 0, 0], ["Ru", "2c", 0, 0.5, 0.25], ["Ir", "2d", 0, 0.5, 0.75], ["Si", "4e", 0, 0, 0.3431]], "relaxed_in": "r²SCAN", "starting_structure": "a calculated one from the Alexandria database"}, "values": {"unscreened_plasma_energy_of_free_electrons_eV": 3.61, "least_unscreened_plasma_energy_over_polarisations_eV": 3.11, "polarisation_of_plasmon_and_onset": "along c", "lowest_plasmon_eV": 13.08, "interband_onset_eV": null, "reflectance_percent": {"450 nm": 37, "550 nm": 40, "633 nm": 41, "650 nm": 42}, "permittivity_at_633_nm": {"ε1": 3.7, "ε2": 12}, "interband_ε2": {"0.5 eV": 14, "0.75 eV": 8.1, "1 eV": 7.6, "1.25 eV": 14, "1.5 eV": 21, "2 eV": 12, "3 eV": 11, "5 eV": 6.4}, "colour_CIELAB": {"L*": 69, "a*": 1, "b*": 3, "C*": 3}, "sunlight_absorbed_by_an_opaque_piece_percent": 54, "daylight_through_a_10_nm_film_percent": 36, "width_of_hyperbolic_range_eV": 0.04, "absorption_of_a_small_sphere_in_water_um2_per_um3": {"400 to 700 nm": 17, "700 to 1350 nm": 6.9}, "mean_interband_ε2_from_800_to_2500_nm": 12}, "ground_state": {"method": "r²SCAN", "program": "dft", "energy_above_hull_meV_per_atom": 19, "magnetic_order": "none"}, "notes_on_the_results": {"notes": ["The free electrons' plasma energy is 3.61 eV (3.1 across c and 4.4 along c). The plasmon is given for light polarised along c, where the crystal conducts best. That polarisation's ε₁ first rises through zero at 1.15 eV, but with an ε₂ of 10 that is too damped to count as a plasmon. The lowest zero that is sharp, or has little loss, is the plasmon at 13.08 eV.", "Up to 8 eV, the mean ε₂ of the transitions between bands has a local peak of 21 at 1.5 eV. For light polarised along c, the ε₂ of the transitions between bands is already over 1 at 0.3 eV, the lowest energy that is looked at, so no onset is given. A clear window, in which it stays under 1 just above the plasmon, is looked for only where the plasmon lies under 5 eV.", "At 633 nm, depending on the polarisation, it reflects 44% across c and 36% along c, a contrast of 9 points by the unrounded values.", "The absorption of a small sphere of it in water has no strong, clear peak between 0.5 and 5 eV, but rises to 58 μm² per μm³ by 5 eV. The sphere's plasmon needs ε₁ near −3.5 and a small ε₂.", "From 4.69 eV to 5.39 eV, ε₁ is negative for one polarisation and positive for another, and that is the widest of several such stretches. But to count as hyperbolic it has to be larger in size than ε₂ in both, and no such range is 0.05 eV wide. Within that stretch it comes nearest at 5.08 eV, where ε is −0.75 + 6.6i across c and 2.9 + 5.2i along c."]}, "run_times": {"this_property": ["r²SCAN single point with independent-particle optics (5 atoms, 576 k-points, 71 bands, k·p interpolation between the k-points): 38 s on 4 vCPUs (AMD EPYC)."]}}